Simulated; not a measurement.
{"formula": "RbSnIO6", "space_group": "P6_322", "property": "Raman spectrum", "method": {"name": "harmonic modes at Γ, from force constants, Born charges and Raman tensors by perturbation theory in r²SCAN, with Placzek's formula for a powder's areas at 532 nm and 300 K, off resonance", "program": "The DFT code, with our own scripts for the modes, their symmetries and their areas", "known_error": "In our tests on 40 insulators, half of 110 measured Raman lines were met within 1.4%, and nine in ten within 7%; the line of largest area was the one that is measured strongest in 8 of 10 crystals (whose spectra we took from memory), and no efficiency was set against a measured one."}, "notes": ["Strongest means of largest area. Widths aren't calculated, and a narrow line may stand taller.", "Only a few kinds of bond are examined in naming a mode's motion, so it may also stretch others.", "The values leave out spin–orbit coupling.", "The remaining notes are on the crystal's structure and ground state.", "The gap in r²SCAN is typically 20 to 30% too narrow, by our tests."], "values": {"lines_allowed_by_symmetry": 20, "strongest_line_cm-1": 685, "strongest_line_percent_of_area": 53, "strongest_line_efficiency_1e-9_per_cm_per_sr": 170, "total_efficiency_1e-9_per_cm_per_sr": 320, "lines": [{"frequency_cm-1": 33, "symmetry": "E2", "area_percent_of_strongest": null, "kinetic_energy_and_motion": "I 37%, Sn 35%, O 28%"}, {"frequency_cm-1": 66, "symmetry": "E2", "area_percent_of_strongest": 2, "kinetic_energy_and_motion": "Rb 100%"}, {"frequency_cm-1": 74, "symmetry": "E1", "area_percent_of_strongest": "<1", "kinetic_energy_and_motion": "Rb 80%"}, {"frequency_cm-1": 195, "symmetry": "E1", "area_percent_of_strongest": 2, "kinetic_energy_and_motion": "O 96%"}, {"frequency_cm-1": 196, "symmetry": "E2", "area_percent_of_strongest": 4, "kinetic_energy_and_motion": "O 96%"}, {"frequency_cm-1": 280, "symmetry": "A1", "area_percent_of_strongest": 7, "kinetic_energy_and_motion": "O 100%"}, {"frequency_cm-1": 281, "symmetry": "E1", "area_percent_of_strongest": "<1", "kinetic_energy_and_motion": "Sn 50%, O 41%"}, {"frequency_cm-1": 281, "symmetry": "E2", "area_percent_of_strongest": 3, "kinetic_energy_and_motion": "Sn 49%, O 42%"}, {"frequency_cm-1": 344, "symmetry": "E2", "area_percent_of_strongest": "<1", "kinetic_energy_and_motion": "O 59%, I 32%"}, {"frequency_cm-1": 344, "symmetry": "E1", "area_percent_of_strongest": "<1", "kinetic_energy_and_motion": "O 59%, I 32%"}, {"frequency_cm-1": 461, "symmetry": "E1", "area_percent_of_strongest": "<1", "kinetic_energy_and_motion": "O 95%"}, {"frequency_cm-1": 462, "symmetry": "E2", "area_percent_of_strongest": "<1", "kinetic_energy_and_motion": "O 95%"}, {"frequency_cm-1": 539, "symmetry": "E2", "area_percent_of_strongest": 4, "kinetic_energy_and_motion": "O 86%"}, {"frequency_cm-1": 540, "symmetry": "E1", "area_percent_of_strongest": "<1", "kinetic_energy_and_motion": "O 86%"}, {"frequency_cm-1": 595, "symmetry": "E2", "area_percent_of_strongest": 2, "kinetic_energy_and_motion": "O 100%; stretches I–O"}, {"frequency_cm-1": 596, "symmetry": "E1", "area_percent_of_strongest": 3, "kinetic_energy_and_motion": "O 99%; stretches I–O"}, {"frequency_cm-1": 627, "symmetry": "A1", "area_percent_of_strongest": 50, "kinetic_energy_and_motion": "O 100%"}, {"frequency_cm-1": 666, "symmetry": "E1", "area_percent_of_strongest": 2, "kinetic_energy_and_motion": "O 95%; stretches I–O"}, {"frequency_cm-1": 667, "symmetry": "E2", "area_percent_of_strongest": 6, "kinetic_energy_and_motion": "O 94%; stretches I–O"}, {"frequency_cm-1": 685, "symmetry": "A1", "area_percent_of_strongest": 100, "kinetic_energy_and_motion": "O 100%; stretches I–O"}], "optical_modes_by_where_symmetry_allows_them": {"Raman": "3A1 + 9E2", "infrared": "5A2", "Raman and infrared": "8E1", "neither Raman nor infrared": "5B1 + 4B2"}, "mean_electronic_permittivity": 2.83}, "structure": {"cell": {"a": 5.306, "c": 12.652}, "sites": [["Rb", "2a", 0, 0, 0], ["Sn", "2c", "1/3", "2/3", 0.25], ["I", "2d", "1/3", "2/3", 0.75], ["O", "12i", 0.0254, 0.3944, 0.8364]], "relaxed_in": "r²SCAN", "starting_structure": "a calculated one from the Materials Project"}, "ground_state": {"method": "r²SCAN", "program": "dft", "energy_above_hull_meV_per_atom": 38, "magnetic_order": "none"}, "notes_on_the_results": {"notes": ["Its lines under 50 cm⁻¹ aren't counted among the strongest, in the shares or in the efficiencies. They lie close to the laser's own line, and their areas go nearly as the inverse square of an unsure frequency. As calculated, and in percent of the strongest line above 50 cm⁻¹, the area is under 1 at 33 cm⁻¹.", "In the vibration at 685 cm⁻¹, with the largest move of an atom taken as 0.1 Å, the first-order changes of length include +0.10 Å for I–O (1.90 Å long), −0.03 Å for Sn–O (2.08 Å long) and −0.06 Å for Rb–O (2.90 Å long).", "Polar modes are given at their transverse frequencies, with only the Raman area that is scattered within about 15 cm⁻¹ of those. Their longitudinal and oblique waves scatter at other frequencies, up to 709 cm⁻¹, and are left out of the lines, the total and the shares.", "A separate calculation of its harmonic spectrum, by frozen waves, found no imaginary mode at its own wavevectors."]}, "run_times": {"this_property": ["r²SCAN DFPT Γ-point phonons, permittivity and Born charges with their ground state (18 atoms, 50 k-points, further k-points of its own for the field's response): 4.4 min on 4 vCPUs (AMD EPYC 7R13).", "r²SCAN DFPT Raman tensors and χ⁽²⁾ with their ground state (18 atoms, 18 k-points, 32-point k-mesh for the density and further k-points of its own for the field's response): 53 s on 16 vCPUs (AMD EPYC).", "Together these used 32 vCPU-minutes."]}}